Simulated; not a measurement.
{"series": "Capture at the levels of F_O–Sr_Hf in monoclinic HfO₂", "what_changes": "the charge", "about": "These values are gathered from the members' own records, and the series may have further members that aren't given here. A pair of members is compared in the methods that have both. The methods disagree on it if two put it in opposite orders, each by more than any stated margin, and it's otherwise too close to tell if one is within that margin. Signs are counted likewise. A percentage is null where the mean size is within the margin. Agreement between methods doesn't show that they're right.", "quantities": [{"quantity": "the level above the valence band, in eV", "methods_and_checks": ["DFT, in supercells of 120 to 224 sites, with the screened hybrid HSE06, r²SCAN with 1/ε∞ of exact exchange (DD-r²SCAN), the middle-range hybrid HISS and plain r²SCAN. Each has its own band edges and its own curves, along the line between the two charges' minima. A small v is a vacancy. HSE06's levels passed their lab check, missing 55 measured ones, mostly in Si, Ge and GaN, by 0.13 eV on average (10% of the gap), while HISS's and r²SCAN's failed it. HSE06's differences within a host missed by 0.14 eV, nearly their own mean size, its only three in oxides were about 0.4 eV too shallow, and no gate oxide or silicon nitride was checked."], "members": [{"member": "(+2/+1)", "note": "It lies on site 2 of O's 2 kinds (3 Hf at a mean 2.08 Å in the crystal). Its own record has further notes.", "HSE06": 0.38, "DD-r²SCAN": 0.86, "HISS": 0.88}, {"member": "(0/-1)", "note": "It lies on site 2 of O's 2 kinds (3 Hf at a mean 2.08 Å in the crystal). 0 is never the stable charge.", "HSE06": 0.94, "DD-r²SCAN": 1.39, "HISS": 1.4, "r²SCAN": 0.29}], "agreement": {"margin": 0.03, "all methods": {"on_each_member's_sign": {"disagree": 0}, "on_each_pair's_order": {"disagree": 0}}, "DD-r²SCAN against HSE06": {"on_each_member's_sign": {"disagree": 0}, "on_each_pair's_order": {"disagree": 0}, "mean_difference": 0.465, "mean_absolute_difference_as_percent_of_the_mean_size": 70.5, "mean_absolute_difference_in_changes_between_members_as_percent_of_their_mean_size": 5.4}, "HISS against HSE06": {"on_each_member's_sign": {"disagree": 0}, "on_each_pair's_order": {"disagree": 0}, "mean_difference": 0.48, "mean_absolute_difference_as_percent_of_the_mean_size": 72.7, "mean_absolute_difference_in_changes_between_members_as_percent_of_their_mean_size": 7.1}}}, {"quantity": "the mean of the two charges' relaxation energies, in eV", "methods_and_checks": ["DFT, in supercells of 120 to 224 sites, with the screened hybrid HSE06, r²SCAN with 1/ε∞ of exact exchange (DD-r²SCAN), the middle-range hybrid HISS and plain r²SCAN. Each has its own band edges and its own curves, along the line between the two charges' minima. A small v is a vacancy. These missed their lab check: 20 in HSE06, mostly in GaN, were too large by 0.17 eV on average (53% of their mean), as an offset and not a factor, though changes within a host were good to 28%."], "members": [{"member": "(+2/+1)", "note": "It lies on site 2 of O's 2 kinds (3 Hf at a mean 2.08 Å in the crystal). Its own record has further notes. HSE06's, DD-r²SCAN's and HISS's rest on an extended curve.", "HSE06": 1.26, "DD-r²SCAN": 1.35, "HISS": 1.43}, {"member": "(0/-1)", "note": "It lies on site 2 of O's 2 kinds (3 Hf at a mean 2.08 Å in the crystal). 0 is never the stable charge. HSE06's, DD-r²SCAN's and r²SCAN's rest on an extended curve.", "HSE06": 1.45, "DD-r²SCAN": 1.53, "HISS": 1.6}]}, {"quantity": "the classical barrier to capturing a hole, in eV, where the level is in the gap and the curves give one under 2.5", "methods_and_checks": ["DFT, in supercells of 120 to 224 sites, with the screened hybrid HSE06, r²SCAN with 1/ε∞ of exact exchange (DD-r²SCAN), the middle-range hybrid HISS and plain r²SCAN. Each has its own band edges and its own curves, along the line between the two charges' minima. A small v is a vacancy. These missed their lab check: half of 16 in HSE06 were 0.12 to 2.3 eV where the measured activation energy is under 0.09, so a high one doesn't show that the real capture is slow."], "members": [{"member": "(+2/+1)", "note": "It lies on site 2 of O's 2 kinds (3 Hf at a mean 2.08 Å in the crystal). Its own record has further notes. HSE06's, DD-r²SCAN's and HISS's rest on an extended curve.", "DD-r²SCAN": 0.04, "HISS": 0.05}, {"member": "(0/-1)", "note": "It lies on site 2 of O's 2 kinds (3 Hf at a mean 2.08 Å in the crystal). 0 is never the stable charge. HSE06's, DD-r²SCAN's and r²SCAN's rest on an extended curve.", "HSE06": 0.02, "DD-r²SCAN": 0.0, "HISS": 0.0}]}]}